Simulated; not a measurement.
{"formula": "TiO", "space_group": "P-6m2", "property": "plasma frequency and Fermi velocity", "method": {"name": "r²SCAN+U (U = 1.4 eV on Ti)", "program": "The DFT code and BoltzTraP2 26.3.1", "known_error": "In our tests on 28 metals, its plasma frequencies missed the measured ones by 13% in the median and were mostly too high, most of all in the magnets Fe and FeSn, at 1.7 and 2.6 times the measured."}, "notes": ["The remaining notes are on the crystal's structure and ground state.", "A real form can lie above another if it is made at high pressure or temperature. DFT can also misrank two forms, as r²SCAN puts rutile above anatase, and hcp Co above bcc."], "caution": "Some of these results are doubtful; see the notes after them.", "structure": {"cell": {"a": 2.813, "c": 2.823}, "sites": [["Ti", "1a", 0, 0, 0], ["O", "1d", "1/3", "2/3", 0.5]], "relaxed_in": "r²SCAN+U (U = 1.4 eV on Ti)", "starting_structure": "a calculated one from the Open Quantum Materials Database"}, "values": {"plasma_frequency_eV": null, "rms_fermi_velocity_1e5_m_per_s": null, "resistivity_times_mean_free_path_1e-16_ohm_m2": null}, "ground_state": {"method": "r²SCAN+U", "program": "dft", "energy_above_hull_meV_per_atom": 96, "magnetic_order": "none"}, "notes_on_the_results": {"notes": ["BoltzTraP2 interpolated the bands from 4600 irreducible k-points. The sums over the Fermi surface are at 300 K, without spin–orbit coupling. The plasma frequency is Drude's, unscreened. All electrons are taken to have one mean free path λ, which isn't calculated. Correlations that make electrons heavier are left out. The figures below failed a check, so they are only a guide, and aren't given as values.", "The plasma frequency is 0.48 eV in the ab plane and 0.24 along c, with a root mean square of 0.42. The root-mean-square velocity is 2.18 × 10⁵ m/s. On their own k-mesh, these sums have 0.014 states per eV and atom at the Fermi level.", "The resistivity times λ is 556 × 10⁻¹⁶ Ω m² in the ab plane and 2100 along c, with a harmonic mean of 735. A product of over 999 isn't given as a value, since it is only rough, and the k-mesh's noise can make it far too low.", "With under 0.02 states per eV and atom at the Fermi level the sums are unsure, since the k-meshes may miss or misjudge such small pockets of carriers.", "The remaining notes are on the crystal's structure and ground state.", "Another structure of this formula, one from the Materials Project in space group P-62m, lies 83 meV per atom below the crystal.", "The lowest calculated mixture of competing phases rests on the fitted energy of Ti, with which that metal's compounds are usually off by 0.1 eV for each of its atoms, and seldom by over 0.3. Alloys and other metal-rich compounds of Ti are left out in r²SCAN+U, and one of them might lower the mixture.", "The crystal comes out as a metal with its U, which suits insulators: a U favours moments, and an order of charges or orbitals that would open a gap can be missed."]}, "run_times": {"this_property": ["r²SCAN+U single point with band energies, 7 runs (2 atoms, 13,248 k-points): from 10 s (bands at 320 k-points) to 27 s (bands at 4,600 k-points) on 4 vCPUs (AMD EPYC), summing to 99 s.", "BoltzTraP2, band interpolation and Boltzmann transport, 3 runs (2 atoms, 3 bands): from 5 s (270 irreducible k-points) to 22 s (1,734 irreducible k-points) on 4 vCPUs (AMD EPYC), summing to 33 s.", "BoltzTraP2, band interpolation and Boltzmann transport (2 atoms, 3 bands, 4,600 irreducible k-points): 3.5 min on 32 vCPUs (AMD EPYC).", "Together these used 2.0 vCPU-hours."]}}